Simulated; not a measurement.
{"formula": "KMnPaO5", "space_group": "C2/c", "property": "band gap", "method": {"name": "HSE06, without phonons or spin–orbit coupling, but for the values that name the coupling", "program": "dft", "known_error": "In our tests on 44 magnetic insulators of 3d metals, HSE06 missed the measured gap, mostly an edge of absorption, by 0.7 eV on average, and was usually too wide."}, "notes": ["The least direct gap is taken within one spin.", "HSE06's band edges were sought on its k-mesh, at points where the ground state's bands lie at or near their edges, and where its own levels pointed to a narrower gap. So a place that symmetry doesn't fix is usually taken from those bands, and is only rough.", "That is with the moments along c, and is only an estimate, since a magnet's band edges may be other states in the two methods.", "Coordinates of k are in the reciprocal axes of the conventional cell.", "The remaining notes are on the crystal's structure and ground state.", "Few compounds of Pa have been made, so a missing competing phase is likelier than usual.", "r²SCAN+U can choose the wrong magnetic order, or give one to a crystal that really has none."], "values": {"band_gap_eV": 2.11, "gap_type": "indirect", "valence_top_at": "zone-boundary point k = (0, 1, 0)", "conduction_bottom_at": "near k = (0.5, 0, −0.29)", "least_direct_gap_eV": 2.2, "least_direct_gap_at": "zone-boundary point k = (0, 1, 0)", "band_gap_with_spin_orbit_eV": 2.09, "sizes_of_the_largest_moments_within_atomic_spheres_μB": {"Mn": 2.42}}, "structure": {"cell": {"a": 7.313, "b": 10.019, "c": 7.911, "beta": 115.41}, "sites": [["K", "4e", 0, 0.3325, 0.25], ["Mn", "4e", 0, 0.683, 0.25], ["Pa", "4a", 0, 0, 0], ["O", "4e", 0, 0.0752, 0.25], ["O", "8f", 0.0839, 0.2005, 0.6273], ["O", "8f", 0.1835, 0.4359, 0.8908]], "relaxed_in": "r²SCAN+U (U = 1.7 eV on Mn)", "starting_structure": "a calculated one from the Alexandria database"}, "ground_state": {"method": "r²SCAN+U", "program": "dft", "energy_above_hull_meV_per_atom": 189, "band_gap_eV": 0.74, "band_gap_with_spin_orbit_eV": 0.73, "magnetic_order": "ferromagnetic"}, "notes_on_the_results": {"notes": ["Both edges belong to the majority spin.", "The gap with spin–orbit coupling is HSE06's, less the 0.02 eV that the coupling takes from the gap in r²SCAN+U on this structure."]}, "run_times": {"this_property": ["HSE06 single point with band energies (16 atoms, 30 k-points, bands at 5 k-points, spin-polarised): 2.3 min on 16 vCPUs (AMD EPYC)."]}}